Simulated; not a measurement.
{"formula": "LiFe2F6", "space_group": "P4_2nm", "property": "electronic permittivity and Born charges", "method": {"name": "HSE06 perturbation theory, with the ions held, on the structure from r²SCAN+U (U = 2.5 eV on Fe), in its magnetic order and averaged over that order's domains", "program": "dft", "known_error": "In our tests of HSE06 on 15 magnetic insulators, beside four in which it gave no value or didn't finish, the electronic permittivity was typically 6% from the measured one, and no crystal's mean error was much over 10%, except in two compounds of Eu, whose values were 20 and 51% too high."}, "notes": ["The indices and the reflectance, at normal incidence, hold well below the gap and above the vibrations, and the polarisability is by Clausius and Mossotti's relation. A single permittivity is a mean over directions, and the single index and the reflectance follow from the mean electronic permittivity. The principal indices are listed lowest first, and the birefringence is their spread.", "Tensors have x along a and y in the plane of a and b, and a Born tensor is that of the atom at its site's listed position, with a row for each direction of the field. An element's sites are numbered in the structure's order.", "The structure's stability wasn't tested in HSE06.", "The remaining notes are on the crystal's structure and ground state.", "In our tests on five chlorides and bromides, the gap in r²SCAN with a U was up to 1.5 eV too narrow. We have tested no fluoride, whose gap may be several eV too narrow.", "r²SCAN+U can choose the wrong magnetic order, or give one to a crystal that really has none."], "caution": "Some of these results are doubtful; see the notes after them.", "values": {"electronic_permittivity": 2.53, "refractive_index": 1.59, "principal_refractive_indices": [1.558, 1.558, 1.656], "birefringence": 0.098, "reflectance_below_the_gap": 0.052, "electronic_polarisability_Å3_per_formula_unit": 8.16, "electronic_permittivity_tensor": [[2.43, 0, 0], [0, 2.43, 0], [0, 0, 2.74]], "born_charges_e": [{"site": "Li", "mean": 1.17, "tensor": [[1.16, -0.07, 0], [-0.07, 1.16, 0], [0, 0, 1.21]]}, {"site": "Fe1", "mean": 2.23, "tensor": [[2.28, -0.29, 0], [-0.29, 2.28, 0], [0, 0, 2.12]]}, {"site": "Fe2", "mean": 3.51, "tensor": [[3.37, -0.23, 0], [-0.23, 3.37, 0], [0, 0, 3.79]]}, {"site": "F1", "mean": -1.09, "tensor": [[-0.95, -0.26, 0.11], [-0.26, -0.95, 0.11], [-0.02, -0.02, -1.37]]}, {"site": "F2", "mean": -1.2, "tensor": [[-1.17, -0.48, -0.31], [-0.48, -1.17, -0.31], [-0.32, -0.32, -1.25]]}, {"site": "F3", "mean": -1.17, "tensor": [[-1.28, -0.57, 0.15], [-0.57, -1.28, 0.15], [0.23, 0.23, -0.94]]}]}, "structure": {"cell": {"a": 4.666, "c": 9.287}, "sites": [["Li", "2a", 0, 0, 0], ["Fe", "2a", 0, 0, 0.3301], ["Fe", "2a", 0, 0, 0.6624], ["F", "4c", 0.1986, 0.1986, 0.5072], ["F", "4c", 0.1952, 0.1952, 0.8222], ["F", "4c", 0.2074, 0.2074, 0.1606]], "relaxed_in": "r²SCAN+U (U = 2.5 eV on Fe)", "starting_structure": "a measured one from the Crystallography Open Database"}, "ground_state": {"method": "r²SCAN+U", "program": "dft", "energy_above_hull_meV_per_atom": 0, "magnetic_order": "antiferromagnetic"}, "notes_on_the_results": {"notes": ["Where the gap without exact exchange is narrow or closed, as it is here, HSE06's electronic permittivity can be far off."]}, "run_times": {"this_property": ["HSE06 single point (18 atoms, 48 k-points, spin-polarised): 22 min on 16 vCPUs (AMD EPYC).", "HSE06 DFPT permittivity and Born charges with their ground state (18 atoms, 48 k-points, further k-points of its own for the field's response, spin-polarised): 9.7 min on 32 vCPUs (AMD EPYC).", "Together these used 11 vCPU-hours."]}}